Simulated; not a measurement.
{"formula": "LaZn3As3", "space_group": "P6_3/mmc", "property": "relaxed structure and formation energy", "method": {"name": "r²SCAN", "program": "dft", "known_error": "On compounds other than oxides and halides in our tests, it missed measured formation enthalpies by 0.06 eV per atom and volumes by 1.6% on average. Its competing phases and elements may have used any of our builds. Put on one zero, their energies agreed within 0.13 meV per atom in nine of ten, but about one magnetic run in fifty ended in another state."}, "notes": ["A learned potential took the relaxation's first steps, and DFT finished it. No distortion of lower symmetry was looked for, except any that an order of spins or orbitals brings, so the crystal may be unstable against one.", "The hull is built from a list of measured and predicted phases of these elements, in the same method. Most of those were relaxed by a learned potential and then loosely by DFT, which in a few left the potential's cell as it was.", "A label such as Zn1 counts that element's sites, in the structure's order.", "The formation energy is relative to double hcp La, hcp Zn and black As (not its usual form)."], "caution": "Some of these results are doubtful; see the notes after them.", "values": {"formation_energy_eV_per_atom": -0.712, "energy_above_hull_meV_per_atom": 11, "cohesive_energy_eV_per_atom": 3.13, "band_gap_eV": 0.36, "gap_is_direct": false, "least_direct_gap_eV": 0.84, "density_g_per_cm3": 5.9, "volume_Å3_per_atom": 22.5, "magnetic_order": "none", "dimensions_of_bonding": 3, "is_polar": false, "nearest_neighbours_Å": {"Zn–As": 2.42, "La–As": 3.04}, "neighbours": {"La": "6 As at 3.04 Å [LaAs₆ octahedron, angles 87 to 93°]", "Zn1": "3 As at 2.42 Å [ZnAs₃ trigonal plane]", "Zn2": "4 As (1 at 2.49 and 3 at 2.56 Å) [ZnAs₄ tetrahedron]", "As1": "5 Zn (3 at 2.42 and 2 at 2.49 Å)", "As2": "3 Zn at 2.56 Å and 3 La at 3.04 Å"}, "shortest_distances_of_other_pairs_Å": {"Zn–Zn": 3.47, "La–Zn": 3.63}, "lowest_mixture_of_other_formulas": [{"formula": "Zn3As2", "space_group": "I4_1/acd", "share_of_atoms": 0.714, "formation_energy_eV_per_atom": -0.221, "structure_is_from": "the Materials Project"}, {"formula": "LaAs", "space_group": "Fm-3m", "share_of_atoms": 0.286, "formation_energy_eV_per_atom": -1.838, "structure_is_from": "the Materials Project"}], "energy_above_that_mixture_meV_per_atom": -29}, "measured": ["Measured on LaZn3As3 (Pnma): volume 21.41 Å³/atom (296 K, diffraction)."], "structure": {"cell": {"a": 4.186, "c": 20.756}, "sites": [["La", "2a", 0, 0, 0], ["Zn", "2c", "1/3", "2/3", 0.25], ["Zn", "4f", "1/3", "2/3", 0.6303], ["As", "2d", "1/3", "2/3", 0.75], ["As", "4f", "1/3", "2/3", 0.0891]], "relaxed_in": "r²SCAN", "before_relaxation": {"source": "a guess, made by putting other elements into another crystal's structure, and relaxing or resizing it with learned potentials", "space_group": "P6_3/mmc", "cell": {"a": 4.187, "c": 20.74}, "sites": [["La", "2a", 0, 0, 0], ["Zn", "2c", "1/3", "2/3", 0.25], ["Zn", "4f", "1/3", "2/3", 0.6296], ["As", "2d", "1/3", "2/3", 0.75], ["As", "4f", "1/3", "2/3", 0.0883]]}}, "notes_on_the_results": {"notes": ["With a gap as narrow as this crystal's, r²SCAN can put the wrong valley lowest, as it does in Ge.", "Through its 6 As, La shares edges with 6 La and 6 Zn, and corners with 6 Zn. Through its 3 As, Zn1 shares corners with 12 Zn (Zn–As–Zn 90 to 120°). Through its 4 As, Zn2 shares edges with 3 La, and corners with 3 La and 10 Zn (Zn–As–Zn 90 to 180°).", "The crystal lies 11 meV per atom above another structure of this formula, one built by analogy with a form of PuZn₃As₃, in space group R-3. That structure has a formation energy of −0.723 eV per atom and 22.7 Å³ per atom, and is listed with 14 atoms in its primitive cell. On its own mesh of k-points, that structure's gap is 1.0 eV in r²SCAN.", "Another structure of this formula, a measured one (COD 4326722) in space group Pnma, lies 8 meV per atom below the crystal.", "The relaxed crystal is itself among the listed phases, one built by analogy with a form of LaZn₃P₃.", "No moments survive from a start with parallel spins.", "The band gap is indirect, from Γ to M. The least direct gap lies at Γ.", "In r²SCAN, a gap as narrow as this crystal's is often half the real one, or less."]}, "run_times": {"relaxation_and_ground_state": ["The learned potential PET-MAD, first guess at the structure, which DFT may not use (14 atoms): 14 s on 4 vCPUs (AMD EPYC).", "r²SCAN single point, 3 runs (14 atoms): from 17 s (200 k-points) to 24 s (162 k-points) on 4 vCPUs (AMD EPYC), summing to 60 s.", "r²SCAN relaxation (14 atoms, 98 k-points, 4 steps): 11 s on 16 vCPUs (AMD EPYC).", "r²SCAN single point with band energies (14 atoms, 128 k-points, bands at 67 k-points): 15 s on 16 vCPUs (AMD EPYC).", "r²SCAN single point with band energies (14 atoms, 128 k-points, bands at 18 k-points): 19 s on 4 vCPUs (AMD EPYC).", "Together these used 13 vCPU-minutes."]}}